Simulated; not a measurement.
{"formula": "Sr2Pt7ZnP3", "space_group": "I-4m2", "property": "orbital make-up of the electronic states", "method": {"name": "r²SCAN, with Löwdin's projections of the states", "program": "our DFT code", "known_error": "In our tests on 61 crystals, our DFT code and VASP agreed within 0.05 eV on a centre and 1 point on a share nine times in ten, but another choice of orbitals often changes a share by 10 to 60% of itself, and typically moves a centre by 0.1 eV, or by 0.3 for an early metal's d and 0.7 for a metal's p."}, "notes": ["Our DFT code projects the states on free atoms' orbitals, made orthogonal by Löwdin's method, and our own script averages over energy, so counts and shares are approximate.", "A shell's centre is the mean energy of the middle 80% of its filled states, over all its element's atoms, and its marks are the means around their 10% and 90% points. Its count includes its share of the bonds, so a formally empty shell has one too.", "In our tests against measurement (in arXiv:1505.05245 and arXiv:2007.11150), r²SCAN put the d states of Zn and Cd 1.6 to 3.2 eV too high.", "Energies are from the Fermi level, and states are counted down to −12 eV, or −17 for Zn 3d and P 3p. A shell may have gaps between its marks, so its centre is a mean and needn't be a level. Weight in a distant band can pull a mark far out, and the centre too.", "Densities of states are of both spins, and are converged to about 5%, except beside narrow peaks and in dips. Those at the Fermi level are averaged over about 0.1 eV, so beside a steep edge they take in its tail.", "The rest of the states lies in shells that aren't named, such as most elements' outer s, or in no orbital, as between the atoms. Most metals' empty p shells aren't projected on, so their neighbours' counts and shares take in part of that weight.", "The empty d shell of Sr is projected on for the shares, and not for the counts.", "The d shell of Sr is wide enough to take in part of the neighbours' states, so its weight at the Fermi level can be too high.", "These states are calculated without spin–orbit coupling, which would split Pt 5d."], "values": {"filled_shells": {"Pt 5d": {"electrons_per_atom": 9.0, "centre_eV": -3.58, "lower_mark_eV": -6.1, "upper_mark_eV": -1.5}, "Zn 3d": {"electrons_per_atom": 10.0, "centre_eV": -7.2, "lower_mark_eV": -7.5, "upper_mark_eV": -6.2}, "P 3p": {"electrons_per_atom": 3.8, "centre_eV": -4.65, "lower_mark_eV": -7.1, "upper_mark_eV": -0.8}}, "states_at_the_fermi_level_per_eV_per_atom": 0.41, "mean_states_per_eV_per_atom_in_ranges_from_the_fermi_level": {"−1.5 to 0 eV": 0.5, "−0.3 to 0 eV": 0.34, "0 to 0.3 eV": 0.36, "0 to 1.5 eV": 0.31}, "shares_at_the_fermi_level_percent": {"Pt 5d": 52, "P 3p": 24, "Sr 4d": 7, "the rest": 17}, "states_at_the_fermi_level_per_eV_per_atom_of_its_element": {"Sr 4d": 0.18, "Pt 5d": 0.4, "Zn 3d": 0.006, "P 3p": 0.44}}, "structure": {"cell": {"a": 4.092, "c": 26.932}, "sites": [["Sr", "4e", 0, 0, 0.3358], ["Pt", "2a", 0, 0, 0], ["Pt", "4e", 0, 0, 0.2065], ["Pt", "4f", 0, 0.5, 0.0703], ["Pt", "4f", 0, 0.5, 0.5716], ["Zn", "2b", 0, 0, 0.5], ["P", "2c", 0, 0.5, 0.25], ["P", "4e", 0, 0, 0.1192]], "relaxed_in": "r²SCAN", "starting_structure": "a calculated one, made by putting other elements into a structure from the Materials Project or the Crystallography Open Database and relaxing it with the learned potential PET-OMat"}, "ground_state": {"method": "r²SCAN", "program": "our DFT code", "energy_above_hull_meV_per_atom": 8, "magnetic_order": "none"}, "notes_on_the_results": {"notes": ["Within 1.5 eV of the Fermi level the density of states, per eV and atom and averaged over about 0.1 eV, is highest (0.71) at the lower end of that range. Within 1.5 eV of the Fermi level it is lowest (0.25) at +1.15 eV."]}, "run_times": {"this_property": ["Our DFT code, r²SCAN single point with density of states, 2 runs (13 atoms, 9×9×9 k-mesh, 16×16×16 k-mesh for the density of states): 90 s to 1.7 min each on 16 vCPUs (AMD EPYC).", "Of these, the runs added for the analysis of the shells (methods run: r²SCAN) used 24 vCPU-minutes.", "Of these, the runs added for the analysis of the Fermi level (methods run: r²SCAN) used 27 vCPU-minutes.", "A calculation may also rest on runs that weren't added for it."]}}